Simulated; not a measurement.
{"formula": "Zr2Al", "space_group": "P6_3/mmc", "property": "surface energy and work function", "of": {"face": "(0 0 0 1)", "terminations": ["Zr, with ZrAl at 1.48 Å beneath it as cut", "ZrAl, with Zr at 1.48 Å beneath it as cut"]}, "method": {"name": "r²SCAN on a slab", "program": "dft", "known_error": "In our r²SCAN tests, work functions were 0.2 eV too low on average and up to 0.7 (37 faces of 16 crystals), and five elements' mean surface energies within 21% of measurement; compounds' are untested."}, "notes": ["The surface stress is rough: in our test on one face of a metal, it went from 0.8 to 1.9 N/m with the mesh and the thickness.", "The cut breaks 24.1 Zr–Al (2.97 to 3.19 Å) and 19.2 Zr–Zr (2.97 to 3.19 Å) bonds per nm², for the two new faces together.", "The slab's two sides differ, so its energy and stress are their means, and any pair of numbers is in the order of the terminations.", "The slab is bare and stoichiometric. A learned potential (PET-OMat) chose its cut and starting positions, from which r²SCAN relaxed it, with its middle held. A reconstruction may have been missed, and no other thickness was tried."], "caution": "The crystal's structure or ground state is in some doubt; see the notes after the results.", "values": {"mean_surface_energy_J_per_m2": 1.94, "work_function_eV": [2.89, 3.69], "mean_tensile_surface_stress_averaged_over_directions_N_per_m": 1.8, "outer_atoms_move_out_from_slab_middle_A": [{"Zr": -0.09}, {"Zr": -0.07, "Al": -0.12}]}, "structure": {"cell": {"a": 4.899, "c": 5.937}, "sites": [["Zr", "2a", 0, 0, 0], ["Zr", "2c", "1/3", "2/3", 0.25], ["Al", "2d", "1/3", "2/3", 0.75]], "relaxed_in": "r²SCAN", "starting_structure": "a calculated one from the Materials Project", "slab": {"atoms": 18, "thickness_A": 17.8, "surface_cell": {"a": 4.9, "b": 4.9, "gamma": 120.0}}}, "ground_state": {"method": "r²SCAN", "program": "dft", "energy_above_hull_meV_per_atom": 11, "magnetic_order": "none"}, "notes_on_the_results": {"notes": ["Another cut of this face gives 2.0 J/m².", "The remaining notes are on the crystal's structure and ground state.", "Learned potentials relaxed some other structures of this formula and put them higher, and DFT didn't calculate them, so one may still be lower."]}, "run_times": {"this_property": ["The learned potential PET-OMat, first guess at the structure, which DFT may not use (6 atoms): 9 s on 4 vCPUs (AMD EPYC).", "The learned potential PET-OMat, screening and relaxations of candidate slabs, 3 runs (at most 112 atoms): from 23 s (1 face) to 93 s (13 faces) on 16 vCPUs, summing to 2.6 min.", "r²SCAN relaxation in a fixed cell, 5 runs (cell with vacuum): from 19 s (18 atoms, 64 k-points, 4 steps) to 67 s (48 atoms, 28 k-points, 6 steps) on 16 vCPUs (AMD EPYC), summing to 3.5 min.", "r²SCAN single point, 7 runs: from 15 s (18 atoms, 144 k-points, cell with vacuum) to 62 s (48 atoms, 60 k-points, cell with vacuum) on 16 vCPUs (AMD EPYC), summing to 3.8 min.", "r²SCAN single point, 3 runs (6 atoms): from 13 s (1,584 k-points) to 42 s (1,920 k-points) on 4 vCPUs, summing to 89 s.", "Together these used 2.7 vCPU-hours.", "These runs were for 5 cuts of its faces together."]}}